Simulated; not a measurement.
{"formula": "Na2U2HfTe6", "space_group": "C2/m", "property": "magnetic ground state among collinear orders", "method": {"name": "r²SCAN+rVV10", "program": "dft", "known_error": "On compounds of Ce, Yb and the actinides in our tests, it told rightly whether a magnet has a net moment or is an antiferromagnet in 29 of 41, and gave moments to 30 of 43 that have no magnetic order. Its competing phases and elements may have used any of our builds. Put on one zero, their energies agreed within 0.13 meV per atom in nine of ten, but about one magnetic run in fifty ended in another state."}, "notes": ["The moments are spins alone, and a site's is that within a sphere whose radius is about 0.4 of its atom's shortest bond.", "A label such as Te1 counts that element's sites, in the structure's order.", "The values with spin–orbit coupling rest on a further run, with no atom moved and the spins started along c. All the others leave it out. A small change in an actinide's spin doesn't show that the coupling matters little.", "The polarisation is averaged over about 0.1 eV.", "A partly filled 5f shell has several states in r²SCAN, and a calculation can end in one that is up to 0.1 eV per atom above the lowest, with another gap and another ranking of the magnetic orders. In our tests, r²SCAN's volumes for metals with moments on uranium ran from 4% too small to 7% too large.", "The moments on uranium are the spins alone, without the orbital moment, which opposes the spin and is usually as large or larger. The real moments on uranium, and their order, may be quite different, and in many such metals they vanish.", "r²SCAN+rVV10 can give a metal moments that are too large, or that the real one lacks, and can choose the wrong order."], "caution": "Some of these results are doubtful; see the notes after them.", "values": {"magnetic_order": "ferromagnetic", "kind_of_order_is_decided_in_this_method": false, "net_moment_μB_per_formula_unit": 6.0, "magnetisation_T": 0.19, "site_moments_μB": {"U": 2.69, "Hf": 0.14, "Te1": -0.03, "Te2": -0.04}, "spin_polarisation_at_fermi_level_percent": 100, "whole_band_gap_of_the_insulating_spin_eV": 1.49, "with_spin_orbit": {"sizes_of_spin_moments_μB": {"U": 2.55, "Hf": 0.17}, "net_spin_moment_μB_per_formula_unit": 5.78}, "without_it_on_the_same_k_points": {"sizes_of_spin_moments_μB": {"U": 2.69, "Hf": 0.14}, "net_spin_moment_μB_per_formula_unit": 6.0}, "list_of_orders_from_another_structure_or_filling": [{"order": "spins opposed in 1/3 of the U–U pairs at 4.35 Å and half at 7.81 Å", "energy_meV_per_magnetic_atom": -8.7}, {"order": "spins opposed in 2/3 of the U–U pairs at 4.35 Å and half at 7.81 Å", "energy_meV_per_magnetic_atom": -1.3}, {"order": "parallel spins", "energy_meV_per_magnetic_atom": 0}, {"order": "spins opposed in none of the U–U pairs at 4.35 Å and all at 7.81 Å", "energy_meV_per_magnetic_atom": 2.0}, {"order": "spins opposed in all of the U–U pairs at 4.35 Å and none at 7.81 Å", "energy_meV_per_magnetic_atom": 23}]}, "structure": {"cell": {"a": 7.585, "b": 13.007, "c": 7.844, "beta": 109.33}, "sites": [["Na", "4g", 0, 0.1744, 0], ["U", "4h", 0, 0.3329, 0.5], ["Hf", "2c", 0, 0, 0.5], ["Te", "4i", 0.23, 0, 0.2652], ["Te", "8j", 0.239, 0.1543, 0.7372]], "relaxed_in": "r²SCAN+rVV10", "starting_structure": "a calculated one from the Alexandria database"}, "ground_state": {"method": "r²SCAN+rVV10", "program": "dft", "energy_above_hull_meV_per_atom": 35}, "notes_on_the_results": {"notes": ["By their coarse meshes of k-points, the list's energies can be several meV off.", "The runs in the list of orders had another structure, spin state or filling of the orbitals than the ground state, so their energies don't measure the coupling of its spins.", "The magnetic order is undecided, since an order that lay near or below parallel spins in rougher runs has no final run on this structure. The values are for the lowest that has one.", "This is the lowest state found from 11 collinear starts. The list's distances and energies, per U, are from rougher runs with fewer k-points, on the structure to which parallel spins first relaxed. With the two compared states relaxed and with the full k-points, the best other state lies 14.9 meV per U higher. The list leaves out further states, from +17.0 up.", "Parallel spins gain 26 meV per U by a distortion that changes the crystal's symmetry, to which an opposed order led. Much of that gain may come from another filling of the f orbitals, and not from the atoms' moves.", "Another order, which lay 1.3 meV per U below parallel spins in the rougher runs, has no final run on this state's structure. So their lead may be smaller.", "It is a half-metal, with its gap in the minority spin. DFT can miss strong correlation in the 5f bands of uranium, so the real states at the Fermi level may be quite different.", "The ground state's bands, in r²SCAN+rVV10, touch or overlap only slightly, and that functional can close a real gap.", "Spin–orbit coupling takes the ground state's density of states at the Fermi level from 0.08 to 0.14 per eV per atom."]}}